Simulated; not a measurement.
{"film": "amorphous In–Ga oxide (In:Ga = 1:1)", "defect": "two H in an oxygen vacancy", "method": "Plane-wave PAW DFT in VASP 6.6.1, with the potentials In_d, Ga_d_GW, Zn, O and H, at 450 eV, in a periodic amorphous cell of about 72 metal atoms, made self-consistent at the one k-point (¼, ¼, ¼). Each run begins with a rough one in PBEsol, which in a charged cell gives a BRMIX warning, as it starts from neutral atoms. Every run is a single point at a structure that r²SCAN relaxed in our DFT code, in a cell that a learned potential had quenched. A defect's structure is a minimum from a search about one site. It needn't be the lowest there, nor its charge the stable one. The cell has one defect for about 100 O, and a uniform background cancels any charge. Its O are matched to the perfect film's by the least movement, which also names any vacant site, and a distance from the defect is from the nearest of that site and its H. r²SCAN and LAK are meta-GGAs, and HSE06 is a screened hybrid. A quadrupole coupling, as NMR sees it, is C_Q = eQV_zz/h, where V_zz is the largest principal value in size of the electric field gradient at the nucleus, with the atoms at rest and no spin. η is that tensor's asymmetry, from 0 to 1, and near 1 the sign of C_Q means little. Q is 2.85783 for ²H, −25.58 for ¹⁷O, 772 for ¹¹⁵In, 107 for ⁷¹Ga and 122 for ⁶⁷Zn, in mb (Pyykkö, Mol. Phys. 116, 1328, 2018), the last good to 8%. The cores are frozen, so their polarisation is left out. The atoms described are any H, any hydroxyl's O, the nearest metal to any H on metal and, where electrons are trapped, the nearby metal or pair of metals whose spheres gain most s electrons in r²SCAN. Beside an H, those must also match the metals that hold the electrons in our DFT code. If that leaves no O or no metal, the most changed one is added, which is that within 4 Å whose 1s level the defect moves most, up or down. In, Ga and Zn count as bonded to O within 2.65, 2.35 and 2.5 Å, and to H within 2.45, 2.2 and 2.25, and H to O within 1.3.", "film's_making": "The film is modelled by 8 cubic, periodic and stoichiometric cells of 180 atoms, with no surface and no hydrogen of their own. A learned potential cooled each from a melt, at 10 K/ps from 1,900 to 700 K, at no pressure. r²SCAN relaxed the cells to zero pressure, though a cube keeps a shear stress of about 1 GPa, and aged them: it put a vacancy (neutral, and +2) or a proton at each O, or a hydride beside each metal atom, relaxed, undid that and relaxed again, and kept any form that was over 0.04 eV lower with no O–O or metal–metal bond. A wider search can still find lower ones. A sputtered or ALD film isn't made so, and its structure may differ.", "known_errors": "Against PySCF's r²SCAN with all electrons in 11 small molecules, the gradients at In, Ga and Zn were on average 10 to 12% too small with the usual potentials, and 2 to 4% with semicore ones, which free the next s and p shells. With either they were about 4% too small at O, and 3% too large at H. In four cells of amorphous InGaZnO₄, semicore potentials raised In's by 10%, Ga's by 9% and Zn's by 4%. No value here is corrected for that. In five defects' cells with the usual potentials, a cutoff of 600 eV or four k-points moved an element's in r²SCAN by under 1% on average. No larger cell was tried, and no second code has repeated a film.", "lab_check": "Against seven measured couplings of Zn, Ga and O in crystalline oxides and hydroxides, r²SCAN's median miss was 20%, which misses our bar of 15%, LAK's 20% and HSE06's 18%. r²SCAN's were 20 to 26% too small at three Ga, 43% at the one Zn, and up to 17% too large at three O. With semicore potentials, which we tried afterwards, its median miss was 18%. We found none at In or H, or in a film.", "series": "Quadrupole couplings: pairs of H in oxygen vacancies in amorphous In–Ga oxide (In:Ga = 1:1)", "cell": {"name": "cell 3, site 111", "atoms_with_no_defect": "In36 Ga36 O108", "side_Å": 13.2, "film's_density_g/cm³": 6.02}, "charge": "+2", "hydrogen_is": "one H on metal and a hydroxyl", "metals_about_the_vacant_site_in_the_perfect_film": "InGa2", "atoms_within_4_Å_of_the_defect_or_described_below,_by_their_numbers_in_this_cell,_xyz_in_Å": "the vacant site: 0.15 0.16 0.33; H 179: 0.00 0.00 0.00; H 180: 2.19 -0.13 1.39; O 164: 2.43 0.80 1.27; Ga 54: 0.49 0.59 -1.51; Ga 66: -0.48 -1.45 0.79; O 83: 0.94 -2.05 1.75; In 13: -1.08 1.34 2.01; Ga 44: 3.41 1.07 -0.33; O 165: -1.21 -0.70 2.36; O 131: 2.26 -0.01 -1.43; O 113: -2.50 0.99 0.44; O 146: 4.65 -0.20 0.13; O 79: -1.46 -2.33 -0.42; O 130: 3.55 -1.91 3.08; O 173: -0.73 0.12 -2.74; In 14: 2.42 2.21 3.06; In 21: 4.96 -0.44 2.26; O 167: 0.94 2.36 -1.57; O 94: 0.50 1.57 3.27; O 90: 3.81 0.74 3.86; O 152: -1.10 3.16 0.79; In 11: 2.45 -3.54 2.13; In 29: 2.72 -0.78 4.79; O 166: 3.26 -3.20 0.05; O 75: 2.32 3.40 1.30; In 31: 2.88 -1.93 -1.59; Ga 59: 0.14 -2.28 3.45; In 10: 0.87 3.82 -0.12; Ga 39: -3.77 -0.30 0.15; O 169: 1.21 -3.19 -1.68; Ga 52: -2.77 2.75 -0.16; O 84: 0.67 -1.22 4.87", "nuclei": [{"nucleus": "²H of atom 179", "is": "an H on metal", "neighbours_(and_how_many_O_each_metal_has)": "Ga at 1.70 Å (3 O), Ga at 1.72 Å (3 O); nearest O at 2.67 and 2.73 Å", "C_Q_MHz": {"r²SCAN": 0.082, "LAK": 0.086, "HSE06": 0.086}, "η": {"r²SCAN": 0.27, "LAK": 0.27, "HSE06": 0.27}}, {"nucleus": "²H of atom 180", "is": "a hydroxyl's H", "neighbours_(and_how_many_O_each_metal_has)": "nearest O at 0.971 and 2.31 Å; its O has Ga at 1.89 Å (4 O), In at 2.28 Å (6 O)", "C_Q_MHz": {"r²SCAN": 0.283, "LAK": 0.284, "HSE06": 0.284}, "η": {"r²SCAN": 0.05, "LAK": 0.05, "HSE06": 0.05}}, {"nucleus": "¹⁷O of atom 164", "is": "a hydroxyl's O", "neighbours_(and_how_many_O_each_metal_has)": "Ga at 1.89 Å (4 O), In at 2.28 Å (6 O); H at 0.971 Å", "from_the_defect_Å": 0.97, "in_the_perfect_film": "Ga at 1.86 Å (4 O), In at 2.23 Å (6 O), In at 2.31 Å (5 O), In at 2.31 Å (6 O)", "moved_from_there_Å": 1.6, "in_the_perfect_film_in_r²SCAN": {"C_Q_MHz": -1.98, "η": 0.71}, "C_Q_MHz": {"r²SCAN": -7.35, "LAK": -7.56, "HSE06": -7.36}, "η": {"r²SCAN": 0.74, "LAK": 0.66, "HSE06": 0.77}}, {"nucleus": "⁷¹Ga of atom 54", "is": "the nearest metal to an H on metal", "neighbours": "O at 1.80, 1.83 and 1.86 Å; H at 1.70 Å; nearest metal Ga at 3.18 Å", "from_the_defect_Å": 1.7, "in_the_perfect_film": "O at 1.83, 1.84, 1.84 and 1.89 Å; nearest metal Ga at 3.15 Å", "moved_from_there_Å": 0.29, "in_the_perfect_film_in_r²SCAN": {"C_Q_MHz": 18.7, "η": 0.4}, "C_Q_MHz": {"r²SCAN": 24.4, "LAK": 24.4, "HSE06": 25.6}, "η": {"r²SCAN": 0.89, "LAK": 0.89, "HSE06": 0.9}}], "other_atoms_within_4_Å": {"columns": "the atom (and its neighbours), its distance from the defect in Å, C_Q in MHz in the perfect film in r²SCAN, the same here in r²SCAN, LAK and HSE06, and η here in r²SCAN", "rows": ["Ga 66 (3 O and 1 H, was 4 O) 1.72 29.9 -29.9 -29.9 -31.5 0.63", "O 83 (InGa2) 2.31 5.14 4.31 4.00 4.55 0.81", "In 13 (5 O, was 6 O) 2.39 161 291 288 307 0.39", "Ga 44 (4 O) 2.42 -14.5 -24.0 -24.1 -25.1 0.68", "O 165 (InGa2, was InGa3) 2.58 -2.74 3.88 3.66 4.03 0.84", "O 131 (InGa2) 2.67 6.33 5.96 5.59 6.16 0.28", "O 113 (InGa2) 2.73 4.61 4.18 3.82 4.44 0.56", "O 146 (In2Ga) 2.76 5.40 3.59 3.26 3.90 0.53", "O 79 (InGa2) 2.79 5.16 4.91 4.62 5.08 0.75", "O 130 (In4) 2.80 2.91 2.06 1.94 2.14 0.72", "O 173 (In2Ga) 2.84 4.84 4.53 4.19 4.73 0.97", "In 14 (6 O) 2.89 -235 194 194 205 0.89", "In 21 (6 O) 2.91 149 173 173 183 0.68", "O 167 (In2Ga) 2.99 5.58 5.62 5.25 5.87 0.31", "O 94 (In3) 3.05 4.32 3.62 3.24 3.91 0.90", "O 90 (In3Ga) 3.07 1.87 2.27 2.12 2.36 0.96", "O 152 (In3Ga) 3.28 2.98 2.19 2.19 2.18 0.57", "In 11 (6 O) 3.50 -183 163 160 171 0.12", "In 29 (5 O) 3.50 206 -151 -150 -161 0.77", "O 166 (In2Ga2, was InGa2) 3.51 4.48 -2.92 -2.75 -3.02 0.88", "O 75 (In3, was In4Ga) 3.53 -1.85 5.42 5.06 5.67 0.76", "In 31 (4 O, was 5 O) 3.55 -311 -284 -281 -302 0.93", "Ga 59 (4 O, was 5 O) 3.62 15.7 13.6 13.8 14.1 0.80", "In 10 (5 O) 3.76 318 -274 -271 -290 0.85", "Ga 39 (4 O) 3.79 7.6 7.6 7.7 7.9 0.66", "O 169 (In2Ga) 3.80 3.75 4.54 4.15 4.88 0.22", "Ga 52 (4 O) 3.91 23.4 24.8 24.9 25.8 0.21", "O 84 (InGa2) 3.95 6.08 6.14 5.71 6.37 0.50"]}, "run_times": ["r²SCAN ground state, with core levels and field gradients, in VASP, 2 runs (180 to 181 atoms): 501 to 985 s each on 16 vCPUs (Intel Xeon).", "LAK ground state, with core levels and field gradients, in VASP (181 atoms): 718 s on 16 vCPUs (AMD EPYC).", "HSE06 ground state, with core levels and field gradients, in VASP (181 atoms): 3,084 s on 16 vCPUs (Intel Xeon)."]}